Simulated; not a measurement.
{"formula": "BaMg2Bi2", "space_group": "P-3m1", "property": "Bader charges", "method": {"name": "r²SCAN+rVV10, with Bader's analysis of the density", "program": "our DFT code", "known_error": "In our tests on over 100 crystals, our DFT code's and VASP's mean charges of an element differed by 0.01 e in the median, and by about 0.3 e at most, in perchlorates, where our DFT code's match a calculation with all the electrons."}, "notes": ["A Bader charge is not an oxidation state: in a salt it's usually smaller, and in an alloy it also counts how the atoms share the space.", "Our own script averages the atoms' charges, and gives any maximum of the density on a bond between two like atoms of a non-metal or metalloid to those atoms.", "The values leave out spin–orbit coupling.", "The remaining notes are on the crystal's structure and ground state.", "The ground state's two gaps alone don't show whether spin–orbit coupling has inverted the bands.", "Without spin–orbit coupling, the gap in r²SCAN+rVV10 of a compound of Pb, Bi or Po can be far wider than the real one, as it is in PbTe and Bi₂Te₃.", "With spin–orbit coupling a gap in r²SCAN+rVV10 is usually too narrow, unless the bands are inverted, so it needn't be nearer the real one than the gap without."], "structure": {"cell": {"a": 4.864, "c": 8.247}, "sites": [["Ba", "1a", 0, 0, 0], ["Mg", "2d", "1/3", "2/3", 0.3779], ["Bi", "2d", "1/3", "2/3", 0.7355]], "relaxed_in": "r²SCAN+rVV10", "starting_structure": "a measured one from the Crystallography Open Database"}, "values": {"mean_charges_e": {"Ba": 1.3, "Mg": 1.51, "Bi": -2.16}, "mean_basin_volumes_Å3": {"Ba": 30.0, "Mg": 8.7, "Bi": 60.8}}, "ground_state": {"method": "r²SCAN+rVV10", "program": "our DFT code", "energy_above_hull_meV_per_atom": 0, "magnetic_order": "none"}, "run_times": {"this_property": ["Our DFT code, r²SCAN+rVV10 single point with Bader charges (5 atoms, 288 k-points): 15 s on 4 vCPUs (Intel Xeon)."]}}